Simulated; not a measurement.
{"formula": "Ga2S3", "space_group": "I4_1md", "property": "electric field gradients and quadrupole couplings", "method": {"name": "r²SCAN+rVV10", "program": "dft", "known_error": "In our tests on 74 crystals, 83 quadrupole couplings of various elements lay typically 10% from the measured ones, and within 25% four times in five, though small ones can be far off."}, "notes": ["The gradients are for atoms at rest. Vzz is the tensor's principal value of largest size. A coupling is the size of eQVzz/h, for the isotope's tabulated quadrupole moment Q (Stone, IAEA, INDC(NDS)-0833, 2021). A site's number counts its element's sites in the structure's order.", "The remaining notes are on the crystal's structure and ground state.", "The gap in r²SCAN+rVV10 is typically 20 to 30% too narrow, by our tests."], "caution": "The crystal's structure or ground state is in some doubt; see the notes after the results.", "structure": {"cell": {"a": 6.737, "c": 10.522}, "sites": [["Ga", "8b", 0, 0.2333, 0], ["S", "4a", 0, 0, 0.6258], ["S", "8b", 0, 0.2493, 0.2165]], "relaxed_in": "r²SCAN+rVV10", "starting_structure": "a calculated one from the Alexandria database"}, "values": {"sites": {"Ga": {"Vzz_1e21_V_per_m2": -5.86, "asymmetry": 0.57, "Vzz_axis": "towards a neighbouring S", "isotope": "69Ga", "quadrupole_coupling_size_MHz": 24.2, "highest_NQR_line_MHz": 12.8}, "S1": {"Vzz_1e21_V_per_m2": -14.1, "asymmetry": 0.66, "isotope": "33S", "quadrupole_coupling_size_MHz": 23.7, "highest_NQR_line_MHz": 12.7}, "S2": {"Vzz_1e21_V_per_m2": -6.54, "asymmetry": 0.08, "isotope": "33S", "quadrupole_coupling_size_MHz": 11.0, "highest_NQR_line_MHz": 5.49}}}, "ground_state": {"method": "r²SCAN+rVV10", "program": "dft", "energy_above_hull_meV_per_atom": 31, "magnetic_order": "none"}, "notes_on_the_results": {"notes": ["By Löwdin's projections, Ga's p orbital along the axis of Vzz holds 0.58 electrons, and the two across it 0.53 each on average. These counts move charge from anions to cations, so they compare only between sites with like neighbours, and to about 0.03 electron. In our tests an imbalance of under 0.2 electron followed the gradient poorly.", "The remaining notes are on the crystal's structure and ground state.", "The crystal lies 31 meV per atom above another structure of this formula, a measured one (COD 8101056) in space group Cc."]}, "run_times": {"this_property": ["r²SCAN+rVV10 single point with electric field gradients (10 atoms, 200 k-points): 17 s on 4 vCPUs (AMD EPYC).", "r²SCAN+rVV10 single point (10 atoms, 200 k-points): 19 s on 4 vCPUs (AMD EPYC).", "Together these used 2.4 vCPU-minutes."]}}